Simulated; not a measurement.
{"formula": "LiCu3TiS4", "space_group": "P-43m", "property": "the band gap in the modified Becke–Johnson potential, a semilocal stand-in for a hybrid", "method": {"name": "the mBJ potential, starting from the crystal as relaxed in r²SCAN", "program": "VASP 6.6.1", "run_in": "mBJ", "in_general": "Tran and Blaha's potential (2009) is made for gaps. It is self-consistent on the ground state's structure and magnetic order, without spin–orbit coupling. In our tests against measured gaps, it erred by 0.2 eV without bias for 29 common s–p semiconductors, where r²SCAN was 0.55 too low. mBJ averaged 0.7 too low for wide-gap insulators, 0.4 for empty d shells and 1.3 for copper(I). Open d shells can be far off. VASP gives the potential and its levels, and our own scripts find the band edges.", "caveats": ["The authors of mBJ fitted its two parameters to the measured band gaps of 23 solids, and this crystal may have been among them."]}, "values": {"band_gap_in_mBJ_in_eV": 1.67, "excess_of_the_least_direct_gap_over_the_band_gap_in_mBJ_in_eV": 0.29}, "structure": {"cell": {"a": 5.475}, "sites": [["Li", "1a", 0, 0, 0], ["Cu", "3c", 0, 0.5, 0.5], ["Ti", "1b", 0.5, 0.5, 0.5], ["S", "4e", 0.2603, 0.2603, 0.2603]], "relaxed_in": "r²SCAN", "starting_structure": "a calculated one, made by putting other elements into a structure from the Materials Project or the Crystallography Open Database and relaxing it with the learned potential PET-OMat"}, "notes_on_the_results": {"notes": ["Band gap in mBJ, by VASP, on the structure that r²SCAN gave: 1.67 eV, indirect, from R to X. The least direct gap is 1.97 eV, at a point near k = (0.5, 0.5, 0.33). Here k is in the reciprocal axes of the conventional cell.", "The potential's strength c, which follows from the cell's mean of |∇ρ|/ρ, is 1.27. Becke and Johnson's own potential has c = 1.", "Band gap in r²SCAN itself, by our DFT code in the ground state: 1.72 eV, indirect, from R to X."]}, "run_times": {"this_calculation": ["VASP, mBJ ground state and band-edge search (9 atoms, 54 k-points): 2.9 min on 16 vCPUs (AMD EPYC)."]}}